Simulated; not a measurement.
{"formula": "Ca3AsN", "space_group": "Pm-3m", "property": "spin–orbit splittings at the band edges", "method": {"name": "r²SCAN with spin–orbit coupling", "program": "dft", "known_error": "In our tests on 11 semiconductors with no atom heavier than tellurium, r²SCAN's split-off energies were typically 5% under the measured ones (in Carrier and Wei, arXiv:cond-mat/0403409), while its gaps are usually too narrow, and its spin splittings have had only one test against measurement (Sakano et al., arXiv:1205.3005)."}, "notes": ["The bands, and so the gap, were made self-consistent with spin–orbit coupling, with no atom moved.", "The crystal has an inversion, which with time reversal keeps every level twofold, so no band's spins are split.", "The remaining notes are on the crystal's structure and ground state.", "A real form can lie above another if it is made at high pressure or temperature. DFT can also misrank two forms, as r²SCAN puts rutile above anatase, and hcp Co above bcc."], "structure": {"cell": {"a": 4.738}, "sites": [["Ca", "3c", 0, 0.5, 0.5], ["As", "1a", 0, 0, 0], ["N", "1b", 0.5, 0.5, 0.5]], "relaxed_in": "r²SCAN", "starting_structure": "a calculated one from the Materials Project"}, "values": {"r²SCAN_gap_without_the_coupling_eV": 1.08, "r²SCAN_gap_with_the_coupling_eV": 1.04, "valence_top_at": "Γ", "conduction_bottom_at": "Γ", "valence_split_off_energy_eV": 0.12, "valence_spin_splitting_meV": 0, "valence_spin_splitting_coefficient_α_eV_Å": 0, "conduction_spin_splitting_meV": 0, "conduction_spin_splitting_coefficient_α_eV_Å": 0}, "ground_state": {"method": "r²SCAN", "program": "dft", "energy_above_hull_meV_per_atom": 6, "magnetic_order": "none"}, "notes_on_the_results": {"notes": ["Without the coupling, the valence edge at Γ is a threefold level. With it, the edge there is fourfold, counting spins, and a twofold level lies 123 meV lower, which is the split-off energy.", "Without the coupling, the conduction edge isn't a threefold level that lies clear of the other bands, so it gets no split-off energy.", "The remaining notes are on the crystal's structure and ground state.", "The crystal lies 6 meV per atom above another structure of this formula, a measured one (COD 1005009) in space group Pnma.", "At its size, the gap in r²SCAN is typically 20 to 40% too narrow, by our tests, and can be under half the real one."]}, "run_times": {"this_property": ["r²SCAN+SOC single point with band energies (5 atoms, 5×5×5 k-mesh, with a search for the band edges over many further k-points): 3 s on 16 vCPUs (Intel Xeon)."]}}